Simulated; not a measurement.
{"formula": "NaBH4", "space_group": "P4_2/nmc", "property": "the thermal expansion, the Grüneisen parameter, and the volume and bulk modulus when warm", "method": {"name": "quasi-harmonic phonons, starting from the crystal as relaxed in r²SCAN", "program": "The DFT code; the learned potential PET-OMAD; the learned potential PET-MAD; the learned potential PET-OMat", "settings": {"functional": "r2SCAN", "axes": false}, "run_in": "r²SCAN", "in_general": "Phonons at a few wavevectors are calculated with the crystal pulled and pushed, after relaxing it in the chosen functional. Grüneisen's relation gives the expansion, at the volume of 0 K. Further anharmonicity and magnetic disorder are left out. For 50 simple crystals at 300 K, PBEsol and r²SCAN were typically 5–10% off measurement, and one time in ten a quarter off (Adachi, 2009; Corruccini and Gniewek, 1961; others). The DFT code gives the forces and stresses. Our own scripts take the compliance and the phonons by finite differences, and sum over the modes. Learned potentials, on structures that they relaxed, usually guide the choice of wavevectors and swelling.", "caveats": ["At room temperature it is cubic, with its BH₄ ions oriented at random. This is the ordered tetragonal form that it takes when cold."]}, "caution": "Some of these results are doubtful; see the notes after them.", "structure": {"origin_choice": 2, "cell": {"a": 4.294, "c": 5.802}, "sites": [["Na", "2a", 0.75, 0.25, 0.75], ["B", "2b", 0.75, 0.25, 0.25], ["H", "8g", 0.25, 0.5175, 0.6295]], "relaxed_in": "r²SCAN", "starting_structure": "a calculated one from the Materials Project"}, "values": {"mean_linear_thermal_expansion_at_300_K_by_r²SCAN_in_10⁻⁶/K": null, "mean_linear_thermal_expansion_from_300_to_1000_K_by_r²SCAN_in_10⁻⁶/K": null, "mean_Grüneisen_parameter_at_300_K_by_r²SCAN": null, "thermal_pressure_coefficient_at_300_K_by_r²SCAN_in_MPa/K": null, "Reuss_bulk_modulus_at_300_K_by_r²SCAN_in_GPa": null, "heat_capacity_at_constant_pressure_at_300_K_by_r²SCAN_in_J/(K·mol_of_atoms)": null, "volume_at_300_K_with_vibrations_by_r²SCAN_in_Å³_per_atom": null, "mean_linear_thermal_expansion_at_300_K_in_the_full_quasi-harmonic_approximation_by_r²SCAN_in_10⁻⁶/K": null, "share_of_the_positive_part_of_the_expansion_at_300_K_that_modes_with_a_negative_Grüneisen_parameter_cancel_by_r²SCAN_in_%": null}, "notes_on_the_results": {"notes": ["Thermal expansion, quasi-harmonic to first order, in the DFT code with r²SCAN. The expansion isn't settled, since some modes change so steeply with strain that the approximation fails by 300 K, as it does near a soft mode or in a very anharmonic crystal. The mode most at fault lies at 63 cm⁻¹, with 81% of its kinetic energy on Na, and has a Grüneisen parameter of 5.9. Taken at face value it gives a mean linear coefficient of 89.5 × 10⁻⁶/K. The numbers that follow may be far off, and aren't counted as results. The phonons are frozen waves at one special wavevector, in a supercell of 24 atoms, with the crystal pulled and pushed by up to 0.8%. The wavevectors were chosen by the learned potentials PET-OMAD and PET-MAD, which give 92.1 and 72.5 × 10⁻⁶/K for the mean coefficient, on structures that the potentials relaxed and DFT didn't.", "At 300 K the mean linear coefficient is 89.5 × 10⁻⁶/K. The mean coefficient is 58.4 at 100 K and 81.7 at 200 K. By 400 K its mean length has changed by over 1.7%, beyond which this first-order theory isn't trusted. At face value, and if the crystal stays solid, it gives 93.2 at 400 K, 95.3 at 500 K, 97.8 at 700 K, 100 at 1000 K, 101 at 1300 K and an average of 96.6 from 300 to 1000 K, which isn't counted as a result. The modes and the stiffness are kept as at 0 K, so a real crystal's coefficient usually rises further when hot.", "At 300 K the coefficient is the mean Grüneisen parameter, 2.22, times the heat capacity, 2.14 J/(K cm³), over three times the bulk modulus, 17.7 GPa by Reuss's bound, all at the volume that zero-point motion gives at 0 K. The first two multiply to the thermal pressure coefficient, by which the pressure rises at fixed volume: 4.74 MPa/K. The full quasi-harmonic approximation, which lets the crystal soften as it swells, runs away by 300 K. Here the full approximation takes each frequency as a straight line in the strain. In our test on seven cubic crystals, a fifth to a third of its rise over the first-order value came from that simplification.", "The lowest third of the modes, at 149 cm⁻¹ on average and with 50% of their kinetic energy on Na, have a Grüneisen parameter of 2.52, and add 66.4 × 10⁻⁶/K to the mean coefficient. For the middle third (726 cm⁻¹, 91% on H) those are 1.74 and 23.0, and for the highest (2026 cm⁻¹, 95% on H) 0.17 and 0.1. Each parameter may be off by 0.4 or more. No mode at these wavevectors has a negative Grüneisen parameter.", "Zero-point motion changes the static crystal's volume by +5.69%, and warming to 300 K by a further +5.80%, which makes 9.97 Å³ per atom. That takes the bulk modulus from the static crystal's 21.9 GPa to 13.5. The heat capacity at 300 K is 12.1 J/(K·mol of atoms) at constant volume, and 14.3 at constant pressure.", "The calculated modes' frequencies follow, in cm⁻¹ at the volume of 0 K, with each one's Grüneisen parameter under an even pressure in brackets. At X: 2 × 63 (5.93), 2 × 109 (0.97), 2 × 132 (2.60), 2 × 132 (2.09), 2 × 208 (1.82), 2 × 248 (1.52), 2 × 285 (2.03), 2 × 301 (2.08), 2 × 374 (1.86), 2 × 1124 (0.18), 2 × 1130 (0.19), 2 × 1139 (0.18), 2 × 1271 (0.17), 2 × 1288 (0.16), 2 × 2365 (0.11), 2 × 2390 (0.14), 2 × 2407 (0.15), 2 × 2436 (0.15).", "In DFT the crystal is stable at the wavevectors that were calculated, near the volume that zero-point motion gives it, and hasn't been tested elsewhere. It is stable throughout the zone in the learned potentials PET-OMAD, PET-MAD and PET-OMat, on structures that the potentials relaxed and DFT didn't. Left out are defects, melting and other changes of phase, and any anharmonicity beyond the modes' shift with strain."], "on_the_method": {"caveats": ["The full quasi-harmonic approximation, which lets the crystal soften as it swells, runs away by 300 K. Here the full approximation takes each frequency as a straight line in the strain. In our test on seven cubic crystals, a fifth to a third of its rise over the first-order value came from that simplification."]}}, "run_times": {"this_calculation": ["The learned potential PET-OMAD, relaxation, and quasi-harmonic phonons in supercells (12-atom unit cell): 96 s on 4 vCPUs (AMD EPYC).", "The learned potential PET-MAD, relaxation, and quasi-harmonic phonons in supercells (12-atom unit cell): 2.5 min on 4 vCPUs (AMD EPYC).", "The learned potential PET-OMat, relaxation, and quasi-harmonic phonons in supercells (12-atom unit cell): 99 s on 4 vCPUs (AMD EPYC).", "r²SCAN single point, 24 runs: from 3 s (12 atoms, 200 k-points) to 9 s (24 atoms, 48 k-points) on 4 vCPUs (AMD EPYC), summing to 2.3 min.", "Together these used 32 vCPU-minutes."]}}